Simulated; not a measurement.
{"stack_from_the_bottom_up": "Ir(111) | about 20 Å of melt-quenched TaN | Ir(111)", "subject": "The electrical resistance and the adhesion of a thin melt-quenched film between two conductors, as at the floor of a via in a chip's wiring.", "series": ["Conductors on both sides of about 20 Å of melt-quenched TaN (what changes is the conductor)", "Films of melt-quenched TaN between two crystals of Ir(111) (what changes is the film's thickness)"], "method": {"structure": "Plane-wave PAW r²SCAN in our DFT code, at 0 K, with a smooth cutoff centred on 570 eV and no spin–orbit coupling. The slab has 248 atoms and 77 Å², with vacuum beyond it and a dipole correction. Its crystals share one plane lattice, at which each bulk was relaxed along the normal. Each lead's outer planes keep that bulk's spacing, and the upper ones move as one block. The rest was relaxed with 12 k-points in the plane and 0.2 eV of Gaussian smearing, without spin.", "search": "The film's atoms were placed at random and heated to 5250 K between frozen leads, at a chosen density, on the learned potential PET-MAD-XS. It was cooled at once or within up to 7 ps (with every mass set to 40 u), and then briefly warmed to 700 K with the leads and its thickness free. Of 45 such quenches, PET-MAD picked the lowest that kept both leads whole and were nowhere much ordered, or else the least ordered. r²SCAN relaxed 3, which can order one further, and its lowest is given. So they're small samples of a very fast quench, chosen against order, and neither the film's lowest form nor a deposited film.", "resistance": "Landauer transmission at zero bias between two semi-infinite perfect crystals, from plane-wave PAW DFT in our DFT code, in r²SCAN, PBEsol and LAK (the meta-GGA of Lebeda, Aschebrock and Kümmel), all on one structure. The junction's potential comes from a slab of 368 atoms, with about 15 Å or more of each crystal, k-points that span 38 Å or more, a Gaussian smearing of 0.1 eV and no search for lower electronic states. Each crystal's potential comes from a bulk run of its own. The plane waves fade out smoothly around 570 eV in r²SCAN, 480 eV in PBEsol and 570 eV in LAK. The conductance per area, G, is averaged over the electrons' energies at 300 K, with the atoms at rest, and is summed over 74 inequivalent k-points in r²SCAN, on a fixed mesh of 12×12. With G₁ and G₂ the perfect crystals' ballistic conductances, the specific resistance is 1/G − (1/G₁ + 1/G₂)/2, a formula that takes the arriving electrons' directions to be randomised. 1 fΩ m² is 10⁻¹⁵ Ω m².", "adhesion": "The stack is parted at the weakest rigid cut that was found, which may run through the film, along one of its faces or just inside a lead. The rigid work of separation leaves each half's atoms as they were. The potentials ranked 65 partings, and r²SCAN their best 2. The relaxed work is the same cut's, and is lowered by any energy that the quenched film frees by rearranging, so that cut or another may relax to much less. The whole film is also parted rigidly from each lead, which strips off any of its light atoms that have bonded to that lead, and can leave one with no neighbour. Each half keeps the stack's plane lattice, and for the relaxed work was shaken and relaxed by r²SCAN, with no search for reconstructions. The energies are single points with 24 k-points and 0.15 eV of smearing, extrapolated to none, each with a search for lower electronic states, which tries other magnetic orders in r²SCAN only. PBEsol and RPBE use r²SCAN's structures, scaled evenly to their own mean volume of the two leads."}, "checks_and_errors": {"resistance": "This method missed its lab check. On sharp joins of 27 pairs of elemental metals, the main method differed from the resistances measured in cold, mostly sputtered multilayers by a factor of 1.8 on average, with 16 too high, and several off by over threefold. A magnet counted by a quarter of the sum of its two spins' resistances. Without the 4 pairs that mix most in those samples the mean factor was 1.6. Where two pairs' measurements differ by over 75%, it ordered them rightly 83% of the time. Through a layer of h-BN it was many orders of magnitude under the one measurement, whose transferred sheet may not have been in clean contact. We found no usable measurement for a conducting liner, a residue or a compound's join. As a second code, SIESTA with TBtrans repeated 88 of our smaller junctions in PBEsol, on the same structures and by the same formula. Of those, 53 had a liner or residue, and 81 were drawn at random. It gave no result on 2 more. It hadn't finished 2 more. Our DFT code's whole resistance differed from SIESTA's by a median 1.9%, and by at most 17%.", "adhesion": "Works of adhesion missed our lab check, on 12 similar pairs, nearly all with Cu. Clean cells at 0 K differed from the measurements, most of which were made hot, by 99% of their size on average (10 too high).", "our_tests_of_these_stacks": "In 12 stacks without a quenched film, longer leads with refined k-points moved the resistance by under 4%, but by 9% through graphene, and in eight denser k-points moved the work by under 1%. The other samples show how much the arrangement matters. No wider repeat or slower quench was tried.", "limits": "Each sample is one small periodic patch, whose atoms are at rest. Semilocal functionals can make an oxide or a nitride conduct too well."}, "layers_in_r²SCAN": {"lower Ir": {"crystal": "fcc", "surface_cells": 12, "principal_strains_in_the_plane_percent": [0.0, 0.0], "strain_along_the_normal_percent": 0.0}, "TaN": {"atoms": {"Ta": 64, "N": 64}, "atoms_per_nm2": 166.6, "range_of_their_heights_A": 18.94}, "upper Ir": {"crystal": "fcc", "surface_cells": 12, "principal_strains_in_the_plane_percent": [0.0, 0.0], "strain_along_the_normal_percent": 0.0, "least_angle_between_its_closest_rows_and_those_of_the_crystal_below_deg": 0, "orientation": "the lower lead's"}}, "resistance": {"by_method": {"r²SCAN": {"specific_resistance_fOhm_m2": 9.18, "conductance_per_fOhm_m2": 0.1031, "perfect_crystal's_ballistic_conductance_per_fOhm_m2": 1.9, "percent_of_channels_reflected": 94.6, "change_in_the_resistance_on_every_other_k_point_percent": 1.0}, "PBEsol": {"specific_resistance_fOhm_m2": 8.29, "conductance_per_fOhm_m2": 0.1135, "perfect_crystal's_ballistic_conductance_per_fOhm_m2": 1.93, "percent_of_channels_reflected": 94.1, "change_in_the_resistance_on_every_other_k_point_percent": 0.3}, "LAK": {"specific_resistance_fOhm_m2": 9.96, "conductance_per_fOhm_m2": 0.09527, "perfect_crystal's_ballistic_conductance_per_fOhm_m2": 1.86, "percent_of_channels_reflected": 94.9, "change_in_the_resistance_on_every_other_k_point_percent": 1.2}, "PBEsol+SOC": {"no_result": "It ran out of memory."}}, "range_across_methods_as_percent_of_their_mean": 18.2, "what_it_adds_to_a_via_of_10_by_10_nm_in_r²SCAN_ohm": 91.8}, "adhesion": {"the weakest cut": {"rigid_work_of_separation_J_m2": {"r²SCAN": 3.89, "PBEsol": 4.27, "RPBE": 3.13}, "relaxed_work_of_separation_J_m2": {"r²SCAN": 3.62, "PBEsol": 4.02, "RPBE": 2.9}, "where": "The cut leaves the film whole, and tears 12 Ir from the upper lead (whose planes have 12).", "work_functions_of_the_relaxed_faces_in_r²SCAN_eV": {"lower half": 4.98, "upper half": 5.53}}, "lower Ir | TaN": {"rigid_work_of_parting_the_whole_film_from_that_lead_J_m2": {"r²SCAN": 6.1, "PBEsol": 6.2, "RPBE": 5.22}}, "TaN | upper Ir": {"rigid_work_of_parting_the_whole_film_from_that_lead_J_m2": {"r²SCAN": 6.19, "PBEsol": 6.27, "RPBE": 5.31}}}, "other_samples": [{"r²SCAN_energy_over_the_given_form_J_m2": 0.011, "r²SCAN_specific_resistance_fOhm_m2": 7.48, "r²SCAN_rigid_work_of_separation_J_m2": 3.87, "r²SCAN_relaxed_work_of_separation_J_m2": 3.5, "notes": ["The film is disordered, apart from any layering.", "The cut leaves the film whole, and tears 12 Ir from the lower lead (whose planes have 12).", "As the halves relaxed, 3 of the film's 128 atoms moved by over 0.5 Å, and the furthest went 1.2 Å."]}, {"r²SCAN_energy_over_the_given_form_J_m2": 0.376, "r²SCAN_specific_resistance_fOhm_m2": 8.36, "r²SCAN_rigid_work_of_separation_J_m2": 3.79, "r²SCAN_relaxed_work_of_separation_J_m2": 3.57, "notes": ["The film is disordered, apart from any layering.", "The cut leaves the film whole, and tears 12 Ir from the upper lead (whose planes have 12).", "As the halves relaxed, none of the film's 128 atoms moved by over 0.5 Å, and the furthest went 0.1 Å."]}], "with_copper_for_comparison": {"Cu(111) | about 20 Å of melt-quenched TaN | Cu(111)": {"specific_resistance_fOhm_m2": {"r²SCAN": 6.98, "PBEsol": 6.53, "LAK": 7.48}, "rigid_work_of_separation_J_m2": {"r²SCAN": 2.66, "PBEsol": 2.84, "RPBE": 2.05}, "notes": ["The cut parts the whole film cleanly from the lower lead."]}}, "bonds_and_charges_in_r²SCAN": {"TaN": {"its_atoms": {"Ta": {"atoms": 64, "mean_bader_charge_e": 1.82}, "N": {"atoms": 64, "mean_bader_charge_e": -1.67}}, "their_neighbours": {"N-N": {"shortest_A": 2.47}, "N-Ta": {"shortest_A": 1.95, "within_2.59_A": {"for_each_atom": 4.6, "mean_A": 2.16}}, "N-Ir": {"shortest_A": 2.08, "within_2.54_A": {"for_each_atom": 0.0, "mean_A": 2.11}}, "Ta-N": {"shortest_A": 1.95, "within_2.59_A": {"for_each_atom": 4.6, "mean_A": 2.16}}, "Ta-Ta": {"shortest_A": 2.67, "within_3.48_A": {"for_each_atom": 7.5, "mean_A": 3.1}}, "Ta-Ir": {"shortest_A": 2.47, "within_3.43_A": {"for_each_atom": 0.8, "mean_A": 2.81}}}, "the_leads'_atoms_that_it_touches_beyond_that_range": {"Ir": {"atoms": 24, "mean_bader_charge_e": -0.38}}}, "the leads' deeper relaxed planes": {"lower Ir": {"Ir": {"atoms": 24, "mean_bader_charge_e": 0.0}}, "upper Ir": {"Ir": {"atoms": 24, "mean_bader_charge_e": 0.0}}}, "net_bader_charge_e_per_nm2": {"lower Ir": -6.0, "TaN": 12.0, "upper Ir": -6.0}}, "notes": ["The film is disordered, apart from any layering: in its most ordered slice of 16 heavy atoms, the strongest Bragg peak off the normal has 0.82 of a lattice's amplitude, against 0.73 for random places.", "Of its 64 N atoms, the lower lead bonds to 1 and the upper to 1.", "As the halves relaxed, none of the film's 128 atoms moved by over 0.5 Å, and the furthest went 0.2 Å."], "structure": {"about": "The relaxed slab. Its first 24 atoms and its next 24 are perfect crystal, which the lower and the upper lead continue.", "cell_A": [[9.4182, 0.0, 0.0], [-4.7091, 8.1564, 0.0], [0.0, 0.0, 54.0]], "atoms_A": [["Ir", -3.139, 5.438, 8.72], ["Ir", 1.57, 0.0, 8.72], ["Ir", 1.57, 2.719, 8.72], ["Ir", 1.57, 5.438, 8.72], ["Ir", 6.279, 0.0, 8.72], ["Ir", 6.279, 2.719, 8.72], ["Ir", -0.785, 4.078, 8.72], ["Ir", -0.785, 6.797, 8.72], ["Ir", 3.924, 1.359, 8.72], ["Ir", 3.924, 4.078, 8.72], ["Ir", 3.924, 6.797, 8.72], ["Ir", -0.785, 1.359, 8.72], ["Ir", -3.924, 6.797, 6.5], ["Ir", 0.785, 1.359, 6.5], ["Ir", 0.785, 4.078, 6.5], ["Ir", 0.785, 6.797, 6.5], ["Ir", 5.494, 1.359, 6.5], ["Ir", 5.494, 4.078, 6.5], ["Ir", -1.57, 5.438, 6.5], ["Ir", 3.139, 0.0, 6.5], ["Ir", 3.139, 2.719, 6.5], ["Ir", 3.139, 5.438, 6.5], ["Ir", 7.849, 0.0, 6.5], ["Ir", -1.57, 2.719, 6.5], ["Ir", 7.903, 1.652, 44.884], ["Ir", -1.516, 4.371, 44.884], ["Ir", -1.516, 7.09, 44.884], ["Ir", 3.193, 1.652, 44.884], ["Ir", 3.193, 4.371, 44.884], ["Ir", 3.193, 7.09, 44.884], ["Ir", 0.839, 0.293, 44.884], ["Ir", 0.839, 3.012, 44.884], ["Ir", 0.839, 5.73, 44.884], ["Ir", 5.548, 0.293, 44.884], ["Ir", 5.548, 3.012, 44.884], ["Ir", 5.548, 5.73, 44.884], ["Ir", 8.687, 0.293, 47.104], ["Ir", -0.731, 3.012, 47.104], ["Ir", -0.731, 5.73, 47.104], ["Ir", 3.978, 0.293, 47.104], ["Ir", 3.978, 3.012, 47.104], ["Ir", 3.978, 5.73, 47.104], ["Ir", -3.085, 7.09, 47.104], ["Ir", 1.624, 1.652, 47.104], ["Ir", 1.624, 4.371, 47.104], ["Ir", 1.624, 7.09, 47.104], ["Ir", 6.333, 1.652, 47.104], ["Ir", 6.333, 4.371, 47.104], ["Ir", 8.593, 1.407, 15.611], ["Ir", -0.743, 4.109, 15.266], ["Ir", -0.778, 6.837, 15.403], ["Ir", 3.929, 1.337, 15.3], ["Ir", 3.889, 4.08, 15.348], ["Ir", 3.909, 6.806, 15.377], ["Ir", 1.568, 0.029, 15.476], ["Ir", 1.607, 2.68, 15.495], ["Ir", 1.569, 5.444, 15.563], ["Ir", 1.591, 8.128, 15.472], ["Ir", 6.255, 2.704, 15.295], ["Ir", 6.312, 5.339, 15.326], ["Ir", -1.56, 2.699, 13.116], ["Ir", -1.555, 5.455, 13.122], ["Ir", 3.128, 0.002, 13.115], ["Ir", 3.148, 2.718, 13.145], ["Ir", 3.141, 5.44, 13.159], ["Ir", 7.854, 0.004, 13.149], ["Ir", 0.761, 1.345, 13.17], ["Ir", 0.818, 4.053, 13.14], ["Ir", 0.786, 6.8, 13.145], ["Ir", 5.51, 1.337, 13.089], ["Ir", 5.493, 4.075, 13.123], ["Ir", -3.91, 6.795, 13.146], ["Ir", -2.352, 4.083, 10.913], ["Ir", -2.352, 6.801, 10.917], ["Ir", 2.347, 1.375, 10.921], ["Ir", 2.354, 4.08, 10.909], ["Ir", 2.353, 6.789, 10.929], ["Ir", 7.07, 1.357, 10.905], ["Ir", 0.005, 2.723, 10.918], ["Ir", 0.008, 5.434, 10.92], ["Ir", 4.709, 0.001, 10.909], ["Ir", 4.705, 2.724, 10.909], ["Ir", 4.705, 5.442, 10.917], ["Ir", 0.001, 0.0, 10.924], ["Ir", 5.574, 5.757, 38.106], ["Ir", 0.849, 0.281, 38.023], ["Ir", 0.771, 3.016, 38.017], ["Ir", 0.837, 5.671, 38.312], ["Ir", 5.522, 0.379, 38.444], ["Ir", 5.548, 2.995, 38.271], ["Ir", -1.486, 4.35, 38.205], ["Ir", -1.455, 7.125, 38.295], ["Ir", 3.188, 1.642, 38.235], ["Ir", 3.165, 4.376, 38.051], ["Ir", 3.16, 7.131, 38.275], ["Ir", 7.825, 1.643, 37.671], ["Ir", 6.319, 4.379, 40.457], ["Ir", -3.082, 7.079, 40.451], ["Ir", 1.597, 1.654, 40.422], ["Ir", 1.65, 4.357, 40.447], ["Ir", 1.626, 7.09, 40.511], ["Ir", 6.364, 1.682, 40.519], ["Ir", -0.731, 2.983, 40.396], ["Ir", -0.73, 5.72, 40.484], ["Ir", 3.947, 0.291, 40.543], ["Ir", 3.968, 3.009, 40.488], ["Ir", 3.984, 5.73, 40.445], ["Ir", 8.709, 0.303, 40.433], ["Ir", 7.133, 3.015, 42.682], ["Ir", -2.298, 5.721, 42.682], ["Ir", 2.384, 0.297, 42.692], ["Ir", 2.392, 3.013, 42.683], ["Ir", 2.412, 5.73, 42.686], ["Ir", 7.13, 0.295, 42.698], ["Ir", 0.053, 1.658, 42.685], ["Ir", 0.053, 4.36, 42.676], ["Ir", 0.054, 7.086, 42.708], ["Ir", 4.762, 1.66, 42.7], ["Ir", 4.759, 4.369, 42.684], ["Ir", 4.759, 7.095, 42.68], ["Ta", 0.213, 7.155, 27.334], ["N", 3.545, 3.139, 32.83], ["Ta", -1.532, 2.89, 23.28], ["Ta", 2.09, 4.314, 34.001], ["N", 1.212, 4.38, 25.482], ["N", 4.1, 3.061, 30.019], ["Ta", 6.742, 1.863, 20.366], ["Ta", -3.615, 7.663, 26.114], ["N", 5.969, 4.413, 28.577], ["N", 3.086, 5.83, 32.864], ["Ta", 6.136, 4.791, 21.313], ["Ta", 1.31, 7.606, 36.21], ["Ta", 6.335, 0.796, 28.781], ["N", -2.766, 5.081, 17.422], ["N", 6.438, 3.3, 32.337], ["N", 3.54, 0.619, 32.054], ["Ta", -1.657, 3.371, 28.598], ["N", 6.981, 3.836, 19.64], ["N", 4.78, 0.745, 24.011], ["Ta", 7.681, 1.771, 31.164], ["N", 4.332, 6.74, 24.872], ["N", 1.047, 3.544, 32.423], ["N", 5.142, 1.299, 26.959], ["N", -2.556, 8.036, 24.249], ["N", 0.204, 3.673, 18.287], ["N", 3.53, 3.046, 24.664], ["Ta", -0.243, 5.02, 35.802], ["N", -1.154, 3.938, 30.551], ["N", 5.065, 0.979, 21.363], ["N", 7.022, 0.449, 32.651], ["N", 1.674, 5.888, 35.22], ["Ta", -1.825, 3.271, 17.549], ["N", -2.145, 6.495, 21.729], ["Ta", 7.331, 1.569, 34.596], ["N", 6.276, 3.039, 24.757], ["N", 4.572, 6.139, 20.902], ["N", -0.701, 7.038, 36.363], ["Ta", 3.231, 0.172, 22.553], ["N", -2.299, 6.506, 30.167], ["Ta", 2.037, 4.001, 23.551], ["N", -2.838, 5.551, 25.912], ["Ta", -2.448, 6.06, 28.014], ["Ta", 6.427, 4.027, 36.076], ["Ta", -0.506, 3.793, 20.227], ["Ta", 4.264, 7.693, 33.151], ["Ta", 0.699, 2.749, 30.536], ["N", 7.635, 0.933, 24.096], ["Ta", 6.046, 4.699, 30.73], ["N", 2.646, 2.549, 27.115], ["N", 5.104, 7.212, 28.098], ["N", -0.007, 7.848, 29.419], ["Ta", -2.562, 5.99, 23.864], ["N", -1.194, 6.025, 34.156], ["N", -1.713, 7.114, 18.883], ["Ta", 3.696, 2.139, 20.264], ["N", 8.045, 0.103, 29.688], ["Ta", 2.681, 5.281, 20.344], ["N", 0.303, 0.872, 31.739], ["Ta", -0.145, 5.716, 22.185], ["N", 1.257, 5.989, 18.857], ["N", 1.739, 6.173, 23.526], ["N", 5.528, 5.611, 35.032], ["N", -0.928, 4.825, 23.867], ["Ta", 2.266, 6.15, 25.601], ["Ta", 3.451, 1.175, 30.07], ["N", 2.322, 7.774, 27.006], ["Ta", 4.87, 2.64, 23.076], ["N", 3.73, 2.668, 18.191], ["N", 1.227, 4.226, 21.467], ["Ta", 5.156, 4.023, 18.64], ["N", 5.433, 0.321, 34.534], ["Ta", 3.045, 4.334, 31.168], ["Ta", 3.642, 2.728, 36.041], ["Ta", -0.18, 5.853, 29.874], ["Ta", 1.184, 2.001, 21.51], ["Ta", 0.319, 1.564, 17.894], ["Ta", -0.887, 4.243, 32.809], ["N", 5.604, 6.269, 32.218], ["N", 1.613, 4.752, 29.762], ["N", -0.928, 2.08, 21.371], ["N", 5.364, 2.831, 34.771], ["Ta", 3.138, 6.357, 28.583], ["N", -1.249, 3.439, 34.827], ["Ta", 0.105, 0.338, 23.638], ["N", 5.312, 4.773, 23.221], ["Ta", 3.507, 1.166, 25.708], ["Ta", 2.187, 4.147, 17.685], ["N", 1.989, 2.426, 34.948], ["Ta", -0.562, 5.747, 17.64], ["N", 3.031, 2.348, 22.271], ["Ta", 4.969, 4.535, 33.4], ["Ta", 3.798, 5.992, 36.011], ["N", -1.687, 7.72, 26.92], ["Ta", 2.682, 7.16, 17.814], ["Ta", -0.914, 4.627, 25.929], ["Ta", 0.872, 2.317, 25.765], ["N", 0.601, 2.383, 23.638], ["Ta", 0.395, 1.348, 35.787], ["Ta", 5.488, 6.699, 17.458], ["Ta", 2.909, 0.786, 17.791], ["Ta", 5.113, 1.673, 33.014], ["N", 3.514, 5.046, 27.025], ["N", 6.449, 0.379, 19.024], ["Ta", 1.958, 1.654, 32.983], ["Ta", 0.129, 7.524, 19.896], ["Ta", -0.089, 1.132, 28.23], ["Ta", 1.496, 8.116, 22.825], ["Ta", -4.135, 7.457, 30.348], ["N", 4.227, 5.693, 30.149], ["Ta", 4.554, 3.01, 28.015], ["N", -0.421, 5.098, 27.919], ["N", -3.248, 8.123, 34.126], ["Ta", 1.223, 6.87, 33.301], ["Ta", -2.576, 6.978, 35.798], ["N", -0.884, 2.626, 26.796], ["Ta", 1.567, 4.26, 27.679], ["N", 1.555, 1.132, 29.433], ["Ta", -3.362, 7.588, 20.238], ["Ta", 3.834, 6.122, 22.794], ["Ta", -1.905, 6.896, 32.566], ["N", -0.008, 6.141, 31.927], ["N", 1.762, 1.455, 19.533], ["Ta", 6.973, 1.575, 25.919], ["Ta", 5.486, 1.436, 17.564], ["N", 3.719, 5.46, 18.37], ["N", 4.469, 7.949, 18.756], ["Ta", 4.7, 4.622, 25.25], ["N", 3.579, 7.909, 35.116]]}, "run_times": ["r²SCAN relaxation of a bulk crystal, in our DFT code (1 atoms): 6 s on 8 vCPUs (AMD EPYC).", "r²SCAN relaxation of the bulk crystals on their common plane lattice, in our DFT code (1 atoms): 9 s on 8 vCPUs (AMD EPYC).", "melting and quenching of the film with the learned potentials PET-MAD-XS and PET-MAD (248 atoms): 1,711 s on 16 vCPUs (AMD EPYC).", "r²SCAN relaxation of the stack, in our DFT code, 3 runs (248 atoms): 180 to 389 s each on one H200.", "r²SCAN single point, in our DFT code, 27 runs (48 to 248 atoms): 44 to 951 s each on one H200.", "search for the weakest rigid cut with the learned potentials PET-MAD-XS and PET-MAD, 3 runs (248 atoms): 163 to 169 s each on 16 vCPUs (AMD EPYC).", "r²SCAN relaxation of one of the parted halves, in our DFT code, 6 runs (48 to 200 atoms): 11 to 179 s each on one H200.", "PBEsol relaxation of a bulk crystal, in our DFT code (1 atoms): 5 s on 8 vCPUs (AMD EPYC).", "PBEsol single point, in our DFT code, 9 runs (48 to 248 atoms): 23 to 251 s each on one H200.", "RPBE relaxation of a bulk crystal, in our DFT code (1 atoms): 5 s on 8 vCPUs (AMD EPYC).", "RPBE single point, in our DFT code, 9 runs (48 to 248 atoms): 27 to 226 s each on one H200.", "r²SCAN transmission in our DFT code, 3 runs (368 atoms): 265 to 276 s each on one H200.", "PBEsol transmission in our DFT code (368 atoms): 210 s on one H200.", "LAK transmission in our DFT code (368 atoms): 277 s on one H200.", "transmission in our DFT code, with no result as it ran out of memory: 45 s on one H200.", "PBEsol+SOC transmission in our DFT code, in which at least one calculation stopped for want of memory, 2 runs: 5 s each on 32 vCPUs (AMD EPYC, Intel Xeon)."]}